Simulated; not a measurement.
{"formula": "MnGa4", "space_group": "Im-3m", "property": "sound speeds, the Debye temperature, and rough estimates of the thermal conductivity", "method": {"name": "Christoffel's equation for sound, starting from the crystal as relaxed in SCAN", "program": "VASP 6.6.1", "in_general": "The elastic constants, from strained cells in the ground state's own method, give the speeds and the Debye temperature. Cahill's model gives the conductivity of a glass, and Slack's formula a rough one for the crystal, with no scattering calculated and the anharmonicity guessed from Poisson's ratio. In our test on 51 measured crystals, with r²SCAN's elastic constants, Slack's was typically off by a factor of 2.6, either way. The ground state's own program gives the stresses. Our own scripts fit the elastic constants to them, and apply the published formulas."}, "structure": {"cell": {"a": 5.539}, "sites": [["Mn", "2a", 0, 0, 0], ["Ga", "8c", 0.25, 0.25, 0.25]], "relaxed_in": "SCAN", "starting_structure": "a calculated one from the Materials Project"}, "values": {"longitudinal_sound_speed_of_a_polycrystal_in_km/s": null, "shear_sound_speed_of_a_polycrystal_in_km/s": null, "Debye_mean_of_the_sound_speeds_in_km/s": null, "highest_sound_speed_in_any_direction_in_km/s": null, "lowest_sound_speed_in_any_direction_in_km/s": null, "acoustic_impedance_of_a_polycrystal_in_MRayl": null, "Debye_temperature_from_the_elastic_constants_in_K": null, "least_lattice_thermal_conductivity_at_300_K_by_Cahill's_model_in_W/(m_K)": null, "lattice_thermal_conductivity_at_300_K_by_Slack's_formula_in_W/(m_K)": null}, "notes_on_the_results": {"notes": ["Sound, from the elastic constants by VASP's SCAN: not settled, since a strained cell's calculation failed."]}, "run_times": {"this_calculation": ["The learned potential PET-OMat, finite-difference Hessian to precondition DFT's relaxation, 2 runs (10 atoms): 1 s each on 4 vCPUs (AMD EPYC).", "VASP, SCAN relaxation in a fixed cell for the elastic constants (10 atoms, 11×11×11 k-mesh, spin-polarised, 1 step): 39 min on 32 vCPUs (AMD EPYC).", "VASP, SCAN relaxation in a fixed cell for the elastic constants, unfinished (10 atoms, 11×11×11 k-mesh, spin-polarised): 5.0 h on 32 vCPUs (AMD EPYC).", "Together these used 181 vCPU-hours."]}}